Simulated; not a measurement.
{"formula": "Sc2RhPdAl4", "space_group": "Amm2", "property": "electric field gradients and quadrupole couplings", "method": {"name": "r²SCAN", "program": "our DFT code", "known_error": "In our tests on 74 crystals, 83 quadrupole couplings of various elements lay typically 10% from the measured ones, and within 25% four times in five, though small ones can be far off."}, "notes": ["The gradients are for atoms at rest. Vzz is the tensor's principal value of largest size. A coupling is the size of eQVzz/h, for the isotope's tabulated quadrupole moment Q (Stone, IAEA, INDC(NDS)-0833, 2021). A site's number counts its element's sites in the structure's order.", "The gradient at Pd is what is left of large parts that cancel. In our repeats of gradients over 0.3 × 10²¹ V/m² that passed our other checks, our DFT code's and VASP's sizes differed by over a quarter at 3 of 36 sites of Pd and 12 of 55 of Pt."], "caution": "Some of these results are doubtful; see the notes after them.", "values": {"sites": {"Sc1": {"Vzz_1e21_V_per_m2": -4.04, "asymmetry": 0.75, "isotope": "45Sc", "quadrupole_coupling_size_MHz": 21.5, "highest_NQR_line_MHz": 4.33}, "Sc2": {"Vzz_1e21_V_per_m2": -2.88, "asymmetry": 0.84, "isotope": "45Sc", "quadrupole_coupling_size_MHz": 15.3, "highest_NQR_line_MHz": 3.03}, "Rh": {"Vzz_1e21_V_per_m2": -3.29, "asymmetry": 0.11}, "Pd": {"Vzz_1e21_V_per_m2": -3.9, "asymmetry": 0.83, "isotope": "105Pd", "quadrupole_coupling_size_MHz": 62.2, "highest_NQR_line_MHz": 16.9}, "Al1": {"Vzz_1e21_V_per_m2": 1.89, "asymmetry": 0.13, "Vzz_axis": "at 49° to its shortest bond (to Pd)", "isotope": "27Al", "quadrupole_coupling_size_MHz": 6.71, "highest_NQR_line_MHz": 2.01}, "Al2": {"Vzz_1e21_V_per_m2": 1.37, "asymmetry": 0.77, "Vzz_axis": "at 64° to its shortest bond (to Rh)", "isotope": "27Al", "quadrupole_coupling_size_MHz": 4.85, "highest_NQR_line_MHz": 1.33}}}, "structure": {"cell": {"a": 6.844, "b": 4.164, "c": 9.62}, "sites": [["Sc", "2a", 0, 0, 0], ["Sc", "2b", 0.5, 0, 0.1416], ["Rh", "2a", 0, 0, 0.2773], ["Pd", "2b", 0.5, 0, 0.8602], ["Al", "4c", 0.1962, 0, 0.7118], ["Al", "4c", 0.2993, 0, 0.4273]], "relaxed_in": "r²SCAN", "starting_structure": "a calculated one from the Open Quantum Materials Database"}, "ground_state": {"method": "r²SCAN", "program": "our DFT code", "energy_above_hull_meV_per_atom": 36, "magnetic_order": "none"}, "notes_on_the_results": {"notes": ["By Löwdin's projections, Al1's p orbital along the axis of Vzz holds 0.74 electrons, and the two across it 0.83 each on average; Al2's p orbital along the axis of Vzz holds 0.77 electrons, and the two across it 0.84 each on average. These counts move charge from anions to cations, so they compare only between sites with like neighbours, and to about 0.03 electron. In our tests an imbalance of under 0.2 electron followed the gradient poorly.", "At Sc1, Sc2, Rh and Pd, a coarser mesh of k-points may change the gradient by up to a quarter, or by 0.04 × 10²¹ V/m² where it is small.", "Where the asymmetry is near 1, Vzz's sign and axis say little."]}, "run_times": {"this_property": ["Our DFT code, r²SCAN single point with electric field gradients, 2 runs (8 atoms): 13 s (1,350 k-points) and 21 s (2,880 k-points) on 16 vCPUs (AMD EPYC).", "Our DFT code, r²SCAN single point (8 atoms, 750 k-points): 40 s on 4 vCPUs (AMD EPYC).", "Together these used 12 vCPU-minutes."]}}